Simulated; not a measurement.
{"formula": "Sr6In2P", "space_group": "P2_1/c", "property": "magnetic ground state among collinear orders", "method": {"name": "r²SCAN", "program": "dft", "known_error": "On metals with no moment on V to Ni or in an f shell in our tests, it told rightly whether a magnet has a net moment or is an antiferromagnet in 4 of 7, gave moments to 7 of 18 that have no magnetic order, and made weak magnets' moments several times too large. Its competing phases and elements may have used any of our builds. Put on one zero, their energies agreed within 0.13 meV per atom in nine of ten, but about one magnetic run in fifty ended in another state."}, "notes": ["The moments are spins alone, and a site's is that within a sphere whose radius is about 0.4 of its atom's shortest bond.", "A label such as Sr2 counts that element's sites, in the structure's order.", "The polarisation is averaged over about 0.1 eV."], "caution": "Some of these results are doubtful; see the notes after them.", "values": {"magnetic_order": "ferromagnetic", "kind_of_order_is_decided_in_this_method": false, "net_moment_μB_per_formula_unit": 0.88, "magnetisation_T": 0.028, "site_moments_μB": {"Sr2": 0.03, "In": -0.06}, "spin_polarisation_at_fermi_level_percent": 66, "list_of_orders": [{"order": "parallel spins", "energy_meV_per_magnetic_atom": 0}, {"order": "no moments", "energy_meV_per_magnetic_atom": 19.3}]}, "structure": {"cell": {"a": 7.546, "b": 10.65, "c": 10.919, "beta": 124.01}, "sites": [["Sr", "4e", 0.1821, 0.0376, 0.3167], ["Sr", "4e", 0.2075, 0.7503, 0.0702], ["Sr", "4e", 0.3589, 0.1358, 0.0333], ["In", "4e", 0.2721, 0.0735, 0.6741], ["P", "2a", 0, 0, 0]], "relaxed_in": "r²SCAN", "starting_structure": "a calculated one from the Alexandria database"}, "ground_state": {"method": "r²SCAN", "program": "dft", "energy_above_hull_meV_per_atom": 67}, "notes_on_the_results": {"notes": ["A rougher run with slight opposed spins ended close enough in energy to parallel spins that those may not be the lowest, so the kind of order isn't decided.", "By their coarse meshes of k-points, the list's energies can be several meV off.", "DFT often gives a metal weak moments that the real one lacks, so this one's may not be real.", "This is the lowest state found from seven collinear starts. The list's distances and energies, per magnetic atom, are from rougher runs with fewer k-points, on the structure relaxed from parallel spins. With the two compared states relaxed and with the full k-points, the best other state lies 18.2 meV per magnetic atom higher. Most of the moment lies outside the spheres of the atoms that count as magnetic, so these energies aren't couplings between those atoms' spins. One rougher run, whose opposed spins are slight within the atomic spheres, ended 4.1 meV per magnetic atom above parallel spins, and isn't counted among the other states. So parallel spins may lead by less or not at all. The atoms that count as magnetic here are 1/3 of the Sr and all of the In."]}}